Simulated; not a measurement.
{"formula": "Y4ZnIn", "space_group": "P4/mmm", "property": "relaxed structure and formation energy", "method": {"name": "r²SCAN", "program": "dft", "known_error": "On alloys and other crystals with few anions or none in our tests, it missed measured formation enthalpies by 0.05 eV per atom and volumes by 1.5% on average. Its competing phases and elements may have used any of our builds. Put on one zero, their energies agreed within 0.13 meV per atom in nine of ten, but about one magnetic run in fifty ended in another state."}, "notes": ["A learned potential took the relaxation's first steps, and DFT finished it. No distortion of lower symmetry was looked for, except any that an order of spins or orbitals brings, so the crystal may be unstable against one.", "The hull is built from a list of measured and predicted phases of these elements, in the same method. Most of those were relaxed by a learned potential and then loosely by DFT, which in a few left the potential's cell as it was.", "In our tests the cohesive energies of 22 transition metals missed by 0.4 eV per atom on average, and a compound carries its elements' errors in proportion.", "The states at the Fermi level are averaged over about 0.1 eV.", "A label such as Y1 counts that element's sites, in the structure's order.", "The formation energy is relative to hcp Y (ferromagnetic in r²SCAN, unlike the real metal; the moments lower that metal by about 40 meV per Y atom), hcp Zn and tetragonal In.", "Our list of phases has no other structure of this formula, so none was compared.", "r²SCAN can give a metal moments that are too large, or that the real one lacks, and can choose the wrong order."], "structure": {"cell": {"a": 3.666, "c": 12.418}, "sites": [["Y", "2g", 0, 0, 0.3412], ["Y", "2h", 0.5, 0.5, 0.1399], ["Zn", "1a", 0, 0, 0], ["In", "1d", 0.5, 0.5, 0.5]], "relaxed_in": "r²SCAN", "before_relaxation": {"source": "a calculated one from the Alexandria database", "space_group": "P4/mmm", "cell": {"a": 3.59, "c": 12.914}, "sites": [["Y", "2g", 0, 0, 0.3376], ["Y", "2h", 0.5, 0.5, 0.1363], ["Zn", "1a", 0, 0, 0], ["In", "1d", 0.5, 0.5, 0.5]]}}, "values": {"formation_energy_eV_per_atom": -0.332, "energy_above_hull_meV_per_atom": 53, "cohesive_energy_eV_per_atom": 3.72, "band_gap_eV": 0.0, "states_at_fermi_level_per_eV_per_atom": 0.62, "unenhanced_sommerfeld_coefficient_mJ_per_K2_per_mol_of_atoms": 1.45, "density_g_per_cm3": 5.33, "volume_Å3_per_atom": 27.82, "magnetic_order": "antiferromagnetic", "kind_of_order_is_decided_in_this_method": true, "net_moment_μB_per_formula_unit": 0.0, "dimensions_of_bonding": 3, "is_polar": false, "nearest_neighbours_Å": {"Y–Zn": 3.12, "Y–In": 3.26}, "neighbours": {"Y1": "4 In at 3.26 Å and 8 Y (4 at 3.60 and 4 at 3.67 Å)", "Y2": "4 Zn at 3.12 Å and 9 Y (1 at 3.47, 4 at 3.60 and 4 at 3.67 Å)", "Zn": "8 Y at 3.12 Å [cube]", "In": "8 Y at 3.26 Å and 4 In at 3.67 Å [distorted cuboctahedron]"}, "shortest_distances_of_other_pairs_Å": {"Zn–Zn": 3.67}, "lowest_mixture_of_other_formulas": [{"formula": "Y8ZnIn3", "space_group": "P6_3mc", "share_of_atoms": 0.667, "formation_energy_eV_per_atom": -0.441, "structure_is_by_analogy": true}, {"formula": "Y2Zn", "space_group": "Pnma", "share_of_atoms": 0.333, "formation_energy_eV_per_atom": -0.273, "structure_is_from": "OQMD"}], "energy_above_that_mixture_meV_per_atom": 53}, "run_times": {"relaxation_and_ground_state": ["The learned potential PET-MAD, first guess at the structure, which DFT may not use (6 atoms): 13 s on 4 vCPUs (AMD EPYC).", "r²SCAN single point, 16 runs: from 8 s (6 atoms, 256 k-points, light settings) to 41 s (6 atoms, 512 k-points, spin-polarised) on 4 vCPUs (AMD EPYC), summing to 6.2 min.", "r²SCAN single point, 6 runs (12 atoms, 128 k-points, spin-polarised, light settings): 10 to 20 s each on 16 vCPUs (AMD EPYC), summing to 75 s.", "r²SCAN relaxation, 2 runs (6 atoms, 256 k-points, spin-polarised): 12 s (6 steps) and 17 s (5 steps) on 16 vCPUs (AMD EPYC).", "r²SCAN single point with band energies (6 atoms, 512 k-points, bands at 149 k-points, spin-polarised): 19 s on 16 vCPUs (AMD EPYC).", "Together these used 58 vCPU-minutes."]}}